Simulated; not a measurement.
{"fragment": "BH3", "formula": "BH3", "face": "Rh(100)", "about": "Part of a network of reactions for the thermal atomic layer deposition of Rh on itself. The slab was cut from the crystal at rev-vdW-DF2's lattice (a = 3.811 Å), and is 7.6 Å thick, with its lowest 60% of atoms held. In rev-vdW-DF2 its surface energy is 14% above that of the lowest face that was tried, (111). In rev-vdW-DF2's tests of this slab with Cl, CO and an adatom, a finer k-mesh than the energies' moved an energy of adsorption by up to 0.01 eV (0.6%), a wider cell (where the site was the same) by 0.007 eV (0.4%), and more held layers by 0.02 eV (1.1%), where the percentages are of those energies' mean size.", "method": "Plane-wave PAW DFT. rev-vdW-DF2 made the structures and vibrations, from starts that learned potentials proposed, and r²SCAN+rVV10, optB88-vdW and RPBE are single points on those structures. optB88-vdW is close kin to rev-vdW-DF2, so their agreement shows little, and RPBE has no dispersion, so it binds large fragments too weakly. A star marks what is adsorbed. Each fragment is alone in its cell on a clean face, where a film that grows is crowded and rough. Energies are electronic, with no zero-point energy unless they say so. The slab is Rh80, with its lowest 48 atoms held, in a cell of 1.16 nm² by 22.5 Å, with a dipole correction. Its k-mesh is 2×2 shifted for structures and 3×3 for energies, which are extrapolated from a Gaussian smearing of 0.2 eV. Each energy had a search for lower electronic states. rev-vdW-DF2's also tested for a magnet, and the other methods have spin only where it found one. Free molecules and solids were relaxed in rev-vdW-DF2 too, in cells and meshes of their own, and each method has one cutoff for them and the slab. Atoms count as bonded within 1.22 times the sum of their covalent radii plus 0.1 Å, and hollows of different stacking aren't told apart. Wavenumbers are with the slab held still, so by the reduced mass the stretch of a bond to one of its atoms is too low, by up to about half where that atom is much the lighter.", "search": "The learned potential PET-MAD relaxed 32 starts, which were made by docking it at random sites. It then tried 16 changes to the lowest. Another learned potential relaxed 96 more starts. DFT relaxed 2 of the proposed structures.", "known_errors": ["Against 9 binding energies of H, O and small molecules on Ru, Rh and Ir, derived from measurements, the mean absolute error was 0.33 eV (29% of the mean size) in rev-vdW-DF2, 0.49 (43%) in r²SCAN+rVV10, 0.33 (29%) in optB88-vdW and 0.29 (25%) in RPBE. In rev-vdW-DF2, all of them were too strong. RPBE's error is mostly that of NH₃ and two alkanes, which it binds too weakly or not at all. In rev-vdW-DF2, 7 differences between them of over 0.2 eV (0.61 on average) were 25% off, and 100% had the right sign. So rev-vdW-DF2 missed our pass mark (0.2 eV and 25%, with differences under 50% off and 85% right in sign). Trends between faces are barely tested. No measured case had a halogen, a precursor or a large ligand, or was on Mo or a compound.", "A random 75 early fragments were searched again, about three times as hard and from another seed. In rev-vdW-DF2 that found a state over 0.1 eV lower (3% of a mean formation energy) in 6 of them, by at most 0.8 eV. The larger ones among them had had about 50 to 65 starts on PET-MAD, where later ones have 112."], "first_starts_that_became_something_else_on_PET-MAD": {"BH* + 2 H*": 13, "B* + 3 H*": 2}, "adsorption_energy_eV": {"reaction": "BH3(g) → BH3*", "rev-vdW-DF2": -2.87, "r²SCAN+rVV10": -3.27, "optB88-vdW": -2.55, "RPBE": -2.22, "range": "1.05 eV, 38% of their mean size (0.72 eV without RPBE)", "signs": "agree"}, "desorption": {"about": "Whole, by detailed balance with an ideal gas, assuming that every collision sticks with no barrier, on 15 sites a nm². It may react sooner. The adsorbate's atoms vibrate harmonically on a rigid slab, with imaginary modes and those under 50 cm⁻¹ raised to that, which understates the entropy of what is loosely bound.", "°C": [200, 300, 400], "rev-vdW-DF2_zero_point_change_on_adsorbing_eV": -0.07, "free_energy_of_adsorption_at_10_Pa_eV": {"rev-vdW-DF2": [-1.83, -1.59, -1.35], "r²SCAN+rVV10": [-2.23, -1.99, -1.76], "optB88-vdW": [-1.51, -1.27, -1.03], "RPBE": [-1.18, -0.94, -0.7]}, "log10_rate_constant_per_s": {"rev-vdW-DF2": [-15.1, -9.7, -5.9], "r²SCAN+rVV10": [-19.4, -13.2, -8.9], "optB88-vdW": [-11.7, -6.9, -3.5], "RPBE": [-8.2, -4.0, -1.0], "range": [11.2, 9.2, 7.9], "range_without_RPBE": [7.7, 6.3, 5.4]}}, "in_rev-vdW-DF2": {"bonded": "B to 4 Rh; H to 1 Rh (×2); H to 2 Rh", "bonds_to_the_slab_Å": {"B1–Rh(s)": [2.09, 2.09, 2.22, 2.22], "H2–Rh(s)": [1.73], "H3–Rh(s)": [1.73], "H4–Rh(s)": [1.89, 1.89]}, "own_bonds_Å": {"B1–H2": 1.39, "B1–H3": 1.39, "B1–H4": 1.42}, "bader_charge_e": -0.07, "bader_charges_e": {"B1": 0.66, "H2": -0.24, "H3": -0.24, "H4": -0.26}, "work_function_eV": {"clean": 5.37, "with_it": 5.27}, "d_band_centre_of_the_bonded_atoms_when_clean_eV": -1.69, "largest_move_of_a_slab_atom_Å": 0.13, "wavenumbers_cm-1": "247 268 408 414 574 717 764 949 1090 1367 1612 1616", "poses_and_their_eV_above_it_on_the_structures_mesh": [["B to 4 Rh; H to 1 Rh (×2); H to 2 Rh", 0.0], ["B to 4 Rh; H to 3 Rh; H to 2 Rh", 1.11]], "structure_Å": "B1 0.00 0.00 0.95; H2 -1.07 0.57 1.64; H3 1.07 0.57 1.64; H4 0.00 -1.36 1.36; Rh(s) -1.41 1.29 0.10; Rh(s) -1.38 -1.50 0.08; Rh(s) 1.41 1.29 0.10; Rh(s) 1.38 -1.50 0.08"}, "run_times": ["a search for a fragment's poses with the learned potential PET-MAD (84 atoms): 246 s on 16 vCPUs (AMD EPYC).", "relaxations with a learned potential, and not DFT (84 atoms): 17 s on one shared H100.", "rev-vdW-DF2 relaxation of a slab, 3 runs (80 to 84 atoms): 67 to 192 s each on 16 vCPUs (AMD EPYC, Intel Xeon).", "rev-vdW-DF2 single point on a slab, with a search for lower electronic states, 3 runs (80 to 84 atoms): 26 to 708 s each on 16 vCPUs (AMD EPYC, Intel Xeon).", "r²SCAN+rVV10 single point on a slab, with a search for lower electronic states, 2 runs (80 to 84 atoms): 309 to 341 s each on 16 vCPUs (Intel Xeon).", "optB88-vdW single point on a slab, with a search for lower electronic states, 2 runs (80 to 84 atoms): 77 to 98 s each on 16 vCPUs (AMD EPYC, Intel Xeon).", "RPBE single point on a slab, with a search for lower electronic states, 2 runs (80 to 84 atoms): 41 to 100 s each on 16 vCPUs (Intel Xeon).", "rev-vdW-DF2 force constants of an adsorbate by finite differences in the DFT code (84 atoms): 547 s on 16 vCPUs (Intel Xeon)."]}